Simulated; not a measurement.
{"formula": "Cs2CaVBr6", "space_group": "R-3m", "property": "altermagnetism and spin splitting", "method": {"name": "r²SCAN+U+rVV10 (U = 1 eV on V)", "program": "dft", "known_error": "Its classing of a given order agreed with a second analysis for all 137 antiferromagnets in our tests, so it is as sure as the calculated order and structure."}, "notes": ["These values belong to the calculated collinear order, which may well not be the real one, and another order would have others.", "The remaining notes are on the crystal's structure and ground state.", "In our tests on five chlorides and bromides, the gap in r²SCAN with a U was up to 1.5 eV too narrow.", "r²SCAN+U+rVV10 can choose the wrong magnetic order, or give one to a crystal that really has none."], "values": {"is_altermagnet": false, "largest_spin_moment_within_a_sphere_μB": 2.58}, "structure": {"cell": {"a": 7.715, "c": 38.857}, "sites": [["Cs", "6c", 0, 0, 0.126], ["Cs", "6c", 0, 0, 0.2911], ["Ca", "6c", 0, 0, 0.4136], ["V", "3a", 0, 0, 0], ["V", "3b", 0, 0, 0.5], ["Br", "18h", 0.1599, 0.8401, 0.0394], ["Br", "18h", 0.1638, 0.8362, 0.4606]], "relaxed_in": "r²SCAN+U+rVV10 (U = 1 eV on V)", "starting_structure": "a calculated one from the Alexandria database"}, "ground_state": {"method": "r²SCAN+U+rVV10", "program": "dft", "energy_above_hull_meV_per_atom": 21, "magnetic_order": "antiferromagnetic"}, "notes_on_the_results": {"notes": ["In the calculated order, spins are opposed in 2/3 of the V1–V1 pairs at 7.72 Å and in 2/3 of the V2–V2 pairs at 7.72 Å. An element's sites are numbered as they come in the structure. The real crystal's pattern can be another.", "It isn't an altermagnet, since a translation takes one spin's atoms to the other's, which makes the two spins' bands the same at every k-point. None of the orders that were searched is one.", "The remaining notes are on the crystal's structure and ground state.", "The spins lie 7.7 Å or more apart and hardly couple, so they would be paramagnetic at all but the lowest temperatures."]}}